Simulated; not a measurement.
{"formula": "Sr4CaO5", "space_group": "I4/m", "property": "point defect", "of": {"defect": "Li on Sr's site"}, "method": {"name": "r²SCAN supercell at one k-point, searched from several starting structures in PBEsol, corrected for its size, and set against HSE06's band edges", "program": "VASP 6.6.1, with our DFT code for the band edges and the permittivity, and pydefect 0.10.1 for the correction", "known_error": "Twenty-four acceptors' levels were 0.26 eV from measured ones on average, and mostly too deep, and localised holes were up to 0.8 eV too deep; formation energies were 0.5 eV off for Schottky and Frenkel pairs, nearly all in halides, and a like calculation of neutral oxygen vacancies was 0.8 eV off."}, "notes": ["Charges from +3 to −1 were calculated, in a supercell of 50 atoms whose images lie 9.5 Å apart. There, at one mean-value k-point, away from Γ, VASP relaxed 16 defect structures with PBEsol, and then, with r²SCAN, the best at each charge that the defect held. A relaxation stops, often at its first step in the second functional, once it is predicted to gain under 4 meV more in the first or 8 meV in the second, and that gain is counted. One that runs out of steps may have up to 50 meV left. The size correction (after Kumagai and Oba) uses a static permittivity of 18 to 23 by axis.", "This Li has no valence electron left to give once the defect's charge is −1, so at +1 the further holes are on the host's atoms. Only the nearest neighbours are listed, so longer bonds may be left out. HSE06 often makes so wide a gap too narrow, by a few tenths of an eV or, in the widest, by over 2 eV, so levels may lie further from one edge or both than is given, and one just inside the true gap may be missed. The edges' error also passes into the formation energies of charged states, and of those with a shallow or localised carrier.", "The remaining notes are on the crystal's structure and ground state.", "The gap in r²SCAN is typically 20 to 30% too narrow, by our tests."], "caution": "Some of these results are doubtful; see the notes after them.", "values": {"host_band_gap_eV": 4.89, "stable_charges": [1, 0, -1], "further_charges_may_be_stable": true, "transition_levels": [{"charges": "+1/0", "above_valence_band_eV": null, "below_conduction_band_eV": null}, {"charges": "0/-1", "above_valence_band_eV": 0.99, "below_conduction_band_eV": 3.89, "kind": "hole localised at the defect"}], "formation_energy_with_fermi_level_at_valence_band_top_eV": {"+1": 1.47, "0": 1.72, "-1": 2.71}, "formation_energy_with_fermi_level_in_mid_gap_eV": 0.27, "growth_for_these_energies": {"favours_the_defect": "most", "chemical_potentials_from_elements_at_0_K_eV": {"Li": -2.42, "Sr": -4.85}, "in_equilibrium_with": ["the phases into which the crystal would decompose, in its place", "O₂ gas at 1000 K and 1 bar", "solid SrO from the Materials Project", "solid Li₂O from the Materials Project"]}, "unpaired_electrons": {"+1": 0, "0": 1, "-1": 0}, "capture_of_a_carrier": {"charge_before": 0, "captures": "electron", "zero_phonon_line_eV": 3.89, "relaxation_energy_eV": 0.92, "mean_phonon_energy_meV": 43, "huang_rhys_factor": 21.2, "classical_barrier_to_nonradiative_capture_eV": 2.42, "emission_peak_if_radiative_eV": 2.98, "emission_width_at_300_K_eV": 0.57}}, "structure": {"cell": {"a": 8.044, "c": 5.101}, "sites": [["Sr", "8h", 0.2021, 0.3995, 0], ["Ca", "2a", 0, 0, 0], ["O", "2b", 0, 0, 0.5], ["O", "8h", 0.0952, 0.7102, 0]], "relaxed_in": "r²SCAN", "starting_structure": "a calculated one from the Alexandria database"}, "ground_state": {"method": "r²SCAN", "program": "our DFT code", "energy_above_hull_meV_per_atom": 20, "magnetic_order": "none"}, "notes_on_the_results": {"notes": ["Aligned by the mean electrostatic potential, HSE06's valence-band top lies 0.74 eV below r²SCAN's, and its conduction-band bottom 0.32 eV above r²SCAN's, whose gap is 3.83 eV with the supercell's settings. Unless it is said below, a deep level stays put while those edges move, so its depth changes by that edge's shift.", "The level (+1/0) isn't settled, since if the localised hole comes out too deep, it comes out too near the valence band. The crossing (+1/−1) doesn't depend on that, and lies 0.62 eV above the valence-band top. At the level (0/−1) the hole is localised on a single O (one with 2 Ca and 3 Sr neighbours). Its energy is taken from the orbital that it empties, in the distorted cell with that orbital filled, since r²SCAN would spread it out, and moves with the valence-band top from r²SCAN to HSE06.", "At a charge of −1, it has 3 O at 2.09 to 2.36 Å, where Sr had 6 O at 2.53 to 2.64 Å (of which 3 O are now 2.89 to 3.30 Å away), and lies 0.6 Å off the site. At a charge of +1, it has 4 O at 1.98 to 2.57 Å, where Sr had 6 O at 2.53 to 2.64 Å (of which 2 O are now 2.95 to 3.43 Å away), and lies 0.7 Å off the site, and one O atom has moved 2.3 Å off its site, and two O have formed a bond of 1.52 Å. At a charge of 0 the defect has the localised hole. 80% of its orbital is on one O. The O's 2 bonds to Ca, of 2.47 Å, lengthen by 0.16 Å, and its 3 bonds to Sr, of 2.48 Å, lengthen by between 0.01 and 0.09 Å. Farther out, one Li at 2.89 Å moves most, by 0.34 Å outwards.", "These energies put the crystal 20 meV per atom above its competing phases of other formulas, which is within the functional's error, so it is taken as level with them, which narrows the chemical potentials' range or fixes them.", "At a charge of 0 the defect can capture an electron from the conduction-band bottom, which frees 3.89 eV. The atoms then move, by 2.4 amu^½ Å in mass-weighted distance, and give 0.92 eV to phonons, so the emission peaks at 2.98 eV. Of that relaxation, 0.43 eV is the correction for the cell's size, mostly for the ions' polarisation beyond it. The motion and its forces are only those within the cell. By the forces that set off that motion, the phonons' mean energy is 43 meV, and so the Huang–Rhys factor is 21. That makes the band 0.47 eV wide at half its height in the cold, and 0.57 eV at 300 K. The two states' parabolas cross 2.4 eV up, which is the classical barrier to capture without light. Any error in HSE06's gap passes into these energies. Stiff modes rule the phonons' mean energy, so the Huang–Rhys factor is a lower bound. In our tests in GaN, this method's emission peaks were 0.15 to 0.9 eV too low.", "These further numbers aren't settled. A state at a charge of +2 isn't counted, since this method can't put a further, loosely held hole on the same footing as the trapped first one. If it is counted, then by r²SCAN's own states, at +3, +2, +1 and −1, without the trapped one, (+2/+1) lies 0.58 eV above the valence-band top.", "By this method a hole also traps itself in the perfect crystal, by 0.42 eV, so no more than the rest of its depth binds it to the defect.", "These numbers aren't settled, and are only for information. Counted from the valence-band top, the runs put the level (+1/0) at 0.24 eV.", "O₂ is taken as no richer than at 1000 K and 1 bar, and all else is at 0 K. With the Fermi level less than 2.18 eV below the conduction-band bottom its energy is below zero, so it would form until it had pushed the Fermi level back."]}, "run_times": {"this_property": ["Our DFT code, r²SCAN single point (10 atoms, 48 k-points): 6 s on 4 vCPUs (AMD EPYC).", "Our DFT code, HSE06 single point with band energies (10 atoms, 45 k-points, bands at 2 k-points): 27 s on 16 vCPUs (AMD EPYC).", "Our DFT code, r²SCAN single point with band energies (10 atoms, 6×6×6 k-mesh, bands at 4 k-points): 10 s on 4 vCPUs (AMD EPYC).", "Our DFT code, r²SCAN DFPT Γ-point phonons, permittivity and Born charges with their ground state (10 atoms, 48 k-points, further k-points of its own for the field's response): 15 s on 16 vCPUs (AMD EPYC).", "pydefect, finite-size charge corrections, 28 runs: 2 to 5 s each on 4 vCPUs (AMD EPYC), summing to 92 s.", "Its runs, timed or not, include those on the perfect crystal, and any on an element, but not those behind its hull of competing phases."]}}